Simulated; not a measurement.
{"formula": "PbSn2GeBr8", "space_group": "P2/m", "property": "orbital make-up of the electronic states", "method": {"name": "r²SCAN+rVV10, with Löwdin's projections of the states", "program": "our DFT code", "known_error": "In our tests on 61 crystals, our DFT code and VASP agreed within 0.05 eV on a centre and 1 point on a share nine times in ten, but another choice of orbitals often changes a share by 10 to 60% of itself, and typically moves a centre by 0.1 eV, or by 0.3 for an early metal's d and 0.7 for a metal's p."}, "notes": ["Our DFT code projects the states on free atoms' orbitals, made orthogonal by Löwdin's method, and our own script averages over energy, so counts and shares are approximate.", "A shell's centre is the mean energy of the middle 80% of its filled states, over all its element's atoms, and its marks are the means around their 10% and 90% points. Its count includes its share of the bonds, so a formally empty shell has one too.", "Energies are from the valence-band top, and states are counted down to −17 eV. A shell may have gaps between its marks, so its centre is a mean and needn't be a level. Weight in a distant band can pull a mark far out, and the centre too.", "The shares of the highest filled and the lowest empty state are means over any states that are degenerate with them. Those within 0.3 eV can differ, since a flatter band nearby can outweigh that state.", "The rest of the states lies in shells that aren't named, such as most elements' outer s, or in no orbital, as between the atoms.", "These states are calculated without spin–orbit coupling, which would split Br 4p, Pb 6p and Sn 5p.", "The remaining notes are on the crystal's structure and ground state.", "Without spin–orbit coupling, the gap in r²SCAN+rVV10 of a compound of Pb, Bi or Po can be far wider than the real one, as it is in PbTe and Bi₂Te₃.", "With spin–orbit coupling a gap in r²SCAN+rVV10 is usually too narrow, so it needn't be nearer the real one than the gap without."], "values": {"filled_shells": {"Pb 6s": {"electrons_per_atom": 2.0, "centre_eV": -7.52, "lower_mark_eV": -8.8, "upper_mark_eV": -1.8}, "Pb 6p": {"electrons_per_atom": 1.4, "centre_eV": null, "lower_mark_eV": null, "upper_mark_eV": -2.5}, "Sn 5s": {"electrons_per_atom": 1.9, "centre_eV": -5.48, "lower_mark_eV": -8.0, "upper_mark_eV": -0.8}, "Sn 5p": {"electrons_per_atom": 1.4, "centre_eV": null, "lower_mark_eV": null, "upper_mark_eV": -2.6}, "Ge 4s": {"electrons_per_atom": 2.0, "centre_eV": -6.86, "lower_mark_eV": -9.5, "upper_mark_eV": -1.1}, "Ge 4p": {"electrons_per_atom": 1.6, "centre_eV": null, "lower_mark_eV": null, "upper_mark_eV": -2.5}, "Br 4p": {"electrons_per_atom": 5.3, "centre_eV": -2.77, "lower_mark_eV": -4.7, "upper_mark_eV": -1.4}}, "shares_within_0.3_eV_of_the_valence_band_top_percent": {"Br 4p": 64, "Sn 5s": 20, "Ge 4s": 12, "Sn 5p": 1, "Ge 4p": 1, "Pb 6s": 1, "the rest": 2}, "shares_within_0.3_eV_of_the_conduction_band_bottom_percent": {"Sn 5p": 37, "Ge 4p": 26, "Pb 6p": 17, "Br 4p": 7, "the rest": 13}, "shares_of_the_highest_filled_state_percent": {"Br 4p": 65, "Sn 5s": 20, "Ge 4s": 13, "the rest": 1}, "shares_of_the_lowest_empty_state_percent": {"Sn 5p": 36, "Ge 4p": 25, "Pb 6p": 20, "Br 4p": 4, "the rest": 14}}, "structure": {"cell": {"a": 6.677, "b": 8.572, "c": 7.014, "beta": 90.16}, "sites": [["Pb", "1a", 0, 0, 0], ["Sn", "2l", 0.5, 0.2589, 0.5], ["Ge", "1b", 0, 0.5, 0], ["Br", "2m", 0.2503, 0, 0.6435], ["Br", "2n", 0.2328, 0.5, 0.6677], ["Br", "4o", 0.2501, 0.2672, 0.1499]], "relaxed_in": "r²SCAN+rVV10", "starting_structure": "a calculated one from the Alexandria database"}, "ground_state": {"method": "r²SCAN+rVV10", "program": "our DFT code", "energy_above_hull_meV_per_atom": 54, "magnetic_order": "none"}, "notes_on_the_results": {"notes": ["Part of Pb 6p lies far down, among the s bands, which pull its lower mark down to −15.1 eV, and can pull its centre too, which comes out at −4.87 eV, so neither is given as a value.", "Part of Sn 5p lies far down, among the s bands, which pull its lower mark down to −15.0 eV, and can pull its centre too, which comes out at −4.88 eV, so neither is given as a value.", "Part of Ge 4p lies far down, among the s bands, which pull its lower mark down to −14.5 eV, and can pull its centre too, which comes out at −4.95 eV, so neither is given as a value."]}, "run_times": {"this_property": ["Our DFT code, r²SCAN+rVV10 single point with density of states (12 atoms, 48 k-points, 504-point k-mesh for the density of states): 40 s on 16 vCPUs (Intel Xeon)."]}}